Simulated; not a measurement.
{"formula": "Ba2Ni4InSn", "space_group": "P-3m1", "property": "Mössbauer parameters", "of": {"nucleus": "119Sn"}, "method": {"name": "r²SCAN", "program": "dft", "known_error": "In our tests its isomer shifts missed 27 measured ones by 0.12 mm/s on average, and its splittings were typically a quarter off, and too large for tin(II)."}, "notes": ["The parameters are for atoms at rest. Velocities are for the γ ray of 23.87 keV. The splitting has the sign of eQVzz, for the excited level's tabulated quadrupole moment Q of −132 mb (Stone, IAEA, INDC(NDS)-0833, 2021).", "The isomer shift is against CaSnO₃ or SnO₂, from the density at the nucleus by a straight line that is fitted to the measured shifts of 27 sites. How well it ranks similar crystals hasn't been tested.", "Spin–orbit coupling is left out, which can move the gradients at and beside In and Sn. In our tests it moved some heavy elements' by next to nothing, and Bi's in Bi₂Se₃ by over half."], "structure": {"cell": {"a": 4.412, "c": 11.063}, "sites": [["Ba", "2d", "1/3", "2/3", 0.2497], ["Ni", "2d", "1/3", "2/3", 0.5266], ["Ni", "2d", "1/3", "2/3", 0.9791], ["In", "1a", 0, 0, 0], ["Sn", "1b", 0, 0, 0.5]], "relaxed_in": "r²SCAN", "starting_structure": "a calculated one from the Open Quantum Materials Database"}, "values": {"sites": {"Sn": {"isomer_shift_mm_per_s": 1.56, "quadrupole_splitting_mm_per_s": -1.59, "Vzz_1e21_V_per_m2": 19.2, "asymmetry": 0, "Vzz_axis": "along c"}}}, "ground_state": {"method": "r²SCAN", "program": "dft", "energy_above_hull_meV_per_atom": 134, "magnetic_order": "none"}, "notes_on_the_results": {"notes": ["By Löwdin's projections, Sn's valence shell holds 1.39 s and 3.24 p electrons, of which the p orbital along the axis of Vzz holds 1.01 electrons, and the two across it 1.12 each on average. These counts move charge from anions to cations, so they compare only between sites with like neighbours, and to about 0.03 electron. In our tests an imbalance of under 0.2 electron followed the gradient poorly. In a few test crystals an s electron was worth about +3.6 mm/s of shift, and a p electron −0.4."]}, "run_times": {"this_property": ["r²SCAN single point with electric field gradients, 2 runs (8 atoms): 13 s (1,125 k-points) and 23 s (2,888 k-points) on 16 vCPUs (AMD EPYC).", "r²SCAN single point (8 atoms, 605 k-points): 34 s on 4 vCPUs (AMD EPYC).", "Together these used 12 vCPU-minutes."]}}